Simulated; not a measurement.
{"formula": "Ba2ZnGa3", "space_group": "Cm", "property": "orbital make-up of the electronic states", "method": {"name": "r²SCAN, with Löwdin's projections of the states", "program": "our DFT code", "known_error": "In our tests on 61 crystals, our DFT code and VASP agreed within 0.05 eV on a centre and 1 point on a share nine times in ten, but another choice of orbitals often changes a share by 10 to 60% of itself, and typically moves a centre by 0.1 eV, or by 0.3 for an early metal's d and 0.7 for a metal's p."}, "notes": ["Our DFT code projects the states on free atoms' orbitals, made orthogonal by Löwdin's method, and our own script averages over energy, so counts and shares are approximate.", "A shell's centre is the mean energy of the middle 80% of its filled states, over all its element's atoms, and its marks are the means around their 10% and 90% points. Its count includes its share of the bonds, so a formally empty shell has one too.", "In our tests against measurement (in arXiv:1505.05245 and arXiv:2007.11150), r²SCAN put the d states of Zn and Cd 1.6 to 3.2 eV too high.", "Energies are from the Fermi level, and states are counted down to −17 eV. A shell may have gaps between its marks, so its centre is a mean and needn't be a level. Weight in a distant band can pull a mark far out, and the centre too.", "Densities of states are of both spins, and are converged to about 5%, except beside narrow peaks and in dips. Those at the Fermi level are averaged over about 0.1 eV, so beside a steep edge they take in its tail.", "The rest of the states lies in shells that aren't named, such as most elements' outer s, or in no orbital, as between the atoms. Most metals' empty p shells aren't projected on, so their neighbours' counts and shares take in part of that weight.", "The empty d shell of Ba is projected on for the shares, and not for the counts.", "The d shell of Ba is wide enough to take in part of the neighbours' states, so its weight at the Fermi level can be too high.", "These states are calculated without spin–orbit coupling, which would split Ba 5p."], "values": {"filled_shells": {"Ba 5p": {"electrons_per_atom": 5.9, "centre_eV": -13.67, "lower_mark_eV": -14.1, "upper_mark_eV": -12.8}, "Zn 3d": {"electrons_per_atom": 10.0, "centre_eV": -7.05, "lower_mark_eV": -7.2, "upper_mark_eV": -6.9}, "Ga 4s": {"electrons_per_atom": 1.4, "centre_eV": -5.79, "lower_mark_eV": -7.8, "upper_mark_eV": -2.6}, "Ga 4p": {"electrons_per_atom": 2.7, "centre_eV": -1.93, "lower_mark_eV": -7.4, "upper_mark_eV": -0.3}}, "states_at_the_fermi_level_per_eV_per_atom": 0.51, "mean_states_per_eV_per_atom_in_ranges_from_the_fermi_level": {"−1.5 to 0 eV": 0.67, "−0.3 to 0 eV": 0.73, "0 to 0.3 eV": 0.34, "0 to 1.5 eV": 0.33}, "shares_at_the_fermi_level_percent": {"Ga 4p": 55, "Ba 5d": 33, "Ga 4s": 2, "the rest": 9}, "states_at_the_fermi_level_per_eV_per_atom_of_its_element": {"Ba 5d": 0.5, "Zn 3d": 0.011, "Ga 4s": 0.025, "Ga 4p": 0.57}}, "structure": {"cell": {"a": 11.366, "b": 4.863, "c": 7.763, "beta": 133.77}, "sites": [["Ba", "2a", 0, 0, 0], ["Ba", "2a", 0.5035, 0, 0.3792], ["Zn", "2a", 0.1711, 0, 0.7734], ["Ga", "2a", 0.3285, 0, 0.6071], ["Ga", "2a", 0.675, 0, 0.953], ["Ga", "2a", 0.8275, 0, 0.4203]], "relaxed_in": "r²SCAN", "starting_structure": "a guess, made by putting other elements into another crystal's structure, and relaxing or resizing it with learned potentials"}, "ground_state": {"method": "r²SCAN", "program": "our DFT code", "energy_above_hull_meV_per_atom": 41, "magnetic_order": "none"}, "notes_on_the_results": {"notes": ["Within 1.5 eV of the Fermi level the density of states, per eV and atom and averaged over about 0.1 eV, is highest (0.90) at +1.40 eV. Within 1.5 eV of the Fermi level it is lowest (0.14) at +0.60 eV."]}, "run_times": {"this_property": ["Our DFT code, r²SCAN single point with density of states, 2 runs (6 atoms, 9×9×9 k-mesh, 16×16×16 k-mesh for the density of states): 87 to 95 s each on 16 vCPUs (AMD EPYC).", "Of these, the runs added for the analysis of the shells (methods run: r²SCAN) used 23 vCPU-minutes.", "Of these, the runs added for the analysis of the Fermi level (methods run: r²SCAN) used 25 vCPU-minutes.", "A calculation may also rest on runs that weren't added for it."]}}